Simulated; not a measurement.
{"formula": "Ti5AlSn2", "space_group": "I4/mcm", "property": "Mössbauer parameters", "of": {"nucleus": "119Sn"}, "method": {"name": "r²SCAN", "program": "dft", "known_error": "In our tests its isomer shifts missed 27 measured ones by 0.12 mm/s on average, and its splittings were typically a quarter off, and too large for tin(II)."}, "notes": ["The parameters are for atoms at rest. Velocities are for the γ ray of 23.87 keV. The splitting has the sign of eQVzz, for the excited level's tabulated quadrupole moment Q of −132 mb (Stone, IAEA, INDC(NDS)-0833, 2021).", "The hyperfine field rests on the calculated magnetic order, leaves out its orbital and dipolar parts, and isn't given as a value. At Sb in Pd₂MnSb it was 15% too large (Phys. Rev. C 13, OSTI 7362589).", "The isomer shift is against CaSnO₃ or SnO₂, from the density at the nucleus by a straight line that is fitted to the measured shifts of 27 sites. How well it ranks similar crystals hasn't been tested.", "Spin–orbit coupling is left out, which can move the gradients at and beside Sn. In our tests it moved some heavy elements' by next to nothing, and Bi's in Bi₂Se₃ by over half.", "The gradients are those of the magnetic state, whose order, uneven filling of the orbitals or slight distortion can give a site a gradient or an asymmetry that the structure's symmetry forbids.", "The remaining notes are on the crystal's structure and ground state.", "r²SCAN can give a metal moments that are too large, or that the real one lacks, and can choose the wrong order."], "caution": "The crystal's structure or ground state is in some doubt; see the notes after the results.", "values": {"sites": {"Sn": {"isomer_shift_mm_per_s": 1.66, "quadrupole_splitting_mm_per_s": -0.81, "Vzz_1e21_V_per_m2": 8.93, "asymmetry": 0.76, "Vzz_axis": "along c", "contact_hyperfine_field_T": null}}}, "structure": {"cell": {"a": 10.602, "c": 5.148}, "sites": [["Ti", "4b", 0, 0.5, 0.25], ["Ti", "16k", 0.0746, 0.2182, 0], ["Al", "4a", 0, 0, 0.25], ["Sn", "8h", 0.1646, 0.6646, 0]], "relaxed_in": "r²SCAN", "starting_structure": "a guess, made by putting other elements into another crystal's structure, and relaxing or resizing it with learned potentials"}, "ground_state": {"method": "r²SCAN", "program": "dft", "energy_above_hull_meV_per_atom": 0, "magnetic_order": "antiferromagnetic", "kind_of_order_is_decided_in_this_method": false}, "notes_on_the_results": {"notes": ["At Sn the calculation gives a contact hyperfine field of size 6.1 T.", "By Löwdin's projections, Sn's valence shell holds 1.38 s and 3.37 p electrons, of which the p orbital along the axis of Vzz holds 1.10 electrons, and the two across it 1.14 each on average. These counts move charge from anions to cations, so they compare only between sites with like neighbours, and to about 0.03 electron. In our tests an imbalance of under 0.2 electron followed the gradient poorly. In a few test crystals an s electron was worth about +3.6 mm/s of shift, and a p electron −0.4.", "The remaining notes are on the crystal's structure and ground state.", "The magnetic order is undecided, since the lowest states are too close to rank with confidence."]}, "run_times": {"this_property": ["r²SCAN single point with electric field gradients, 2 runs (32 atoms, spin-polarised): 47 s (90 k-points) and 74 s (180 k-points) on 16 vCPUs (AMD EPYC).", "r²SCAN single point (32 atoms, 160 k-points, spin-polarised): 1.8 min on 16 vCPUs (AMD EPYC).", "Together these used 61 vCPU-minutes."]}}